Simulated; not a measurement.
{"formula": "Ag2CdSnSe2S2", "space_group": "Fmm2", "property": "surface energy and band edges", "of": {"face": "(1 1 3)", "terminations": ["Ag, with S at 0.35 Å beneath it as cut", "Se, with Sn at 0.42 Å beneath it as cut"]}, "method": {"name": "r²SCAN+rVV10 on a slab, with HSE06 for the band edges that are marked so", "program": "dft", "known_error": "We haven't tested such a face's values against measurement."}, "notes": ["The cut breaks 4.8 Ag–Se (2.65 Å), 1.6 Ag–S (2.51 Å), 1.6 Cd–S (2.56 Å) and 1.6 Sn–Se (2.54 Å) bonds per nm², for the two new faces together.", "The slab's two sides differ, so its energy and stress are their means, and any pair of numbers is in the order of the terminations.", "The slab is bare and stoichiometric. A learned potential (PET-OMat) chose its cut and starting positions, from which r²SCAN+rVV10 relaxed it, with its middle held. A reconstruction may have been missed.", "The values leave out spin–orbit coupling.", "The remaining notes are on the crystal's structure and ground state.", "r²SCAN+rVV10 puts Cu's and Ag's filled d levels too high, so such a compound's gap is typically 0.6 to 1.1 eV too narrow, and can close."], "caution": "Some of these results are doubtful; see the notes after them.", "structure": {"cell": {"a": 8.147, "b": 8.372, "c": 12.096}, "sites": [["Ag", "8b", 0.25, 0.25, 0], ["Cd", "4a", 0, 0, 0.2307], ["Sn", "4a", 0, 0, 0.7364], ["Se", "8c", 0, 0.2445, 0.8604], ["S", "8d", 0.2376, 0, 0.6143]], "relaxed_in": "r²SCAN+rVV10", "starting_structure": "a calculated one from the Open Quantum Materials Database", "slab": {"atoms": 48, "thickness_A": 19.9, "surface_cell": {"a": 5.84, "b": 10.98, "gamma": 104.1}}}, "values": {"mean_surface_energy_J_per_m2": 0.51, "ionisation_energy_eV": null, "electron_affinity_eV": null, "mean_tensile_surface_stress_averaged_over_directions_N_per_m": 0.4, "outer_atoms_move_out_from_slab_middle_A": [{"Ag": -1.0}, {"Se": -0.08}]}, "ground_state": {"method": "r²SCAN+rVV10", "program": "dft", "energy_above_hull_meV_per_atom": 24, "magnetic_order": "none"}, "notes_on_the_results": {"notes": ["Once relaxed, the slab seems to have an electric field inside, which tilts its levels from one face to the other. So its levels are unreliable, and aren't given as values.", "Relaxing moves Ag atoms by up to 1.1 Å, so the values are of a face that has rearranged, and may no longer end as it was cut.", "Another cut of this face, which the learned potential puts about as low or lower, wasn't calculated to the end or failed a check."]}, "run_times": {"this_property": ["The learned potential PET-OMat, first guess at the structure, which DFT may not use (8 atoms): 12 s on 4 vCPUs (AMD EPYC).", "The learned potential PET-OMat, screening and relaxations of candidate slabs, 4 runs (at most 128 atoms): from 51 s (1 face) to 2.5 min (13 faces) on 16 vCPUs (Intel Xeon), summing to 5.4 min.", "r²SCAN+rVV10 single point, 29 runs: from 12 s (8 atoms, 160 k-points) to 11 min (96 atoms, 25 k-points, cell with vacuum) on 16 vCPUs (AMD EPYC), summing to 59 min.", "r²SCAN+rVV10 single point, 4 runs: from 24 s (8 atoms, 150 k-points) to 71 s (16 atoms, 80 k-points) on 4 vCPUs (AMD EPYC), summing to 2.8 min.", "r²SCAN+rVV10 relaxation in a fixed cell, 6 runs (cell with vacuum): from 58 s (32 atoms, 12 k-points, 6 steps) to 2.5 min (64 atoms, 8 k-points, 7 steps) on 16 vCPUs (AMD EPYC), summing to 10 min.", "r²SCAN+rVV10 single point with band energies, 3 runs (cell with vacuum): from 2.1 min (48 atoms, 16 k-points, bands at 16 k-points) to 4.2 min (64 atoms, 10 k-points, bands at 22 k-points) on 16 vCPUs (AMD EPYC), summing to 8.9 min.", "r²SCAN+rVV10 single point with band energies, 2 runs (8 atoms, bands at 1 k-point): 14 s (75 k-points) and 18 s (5×5×5 k-mesh) on 4 vCPUs (AMD EPYC).", "HSE06 single point with band energies (8 atoms, 75 k-points, bands at 1 k-point): 44 s on 16 vCPUs (AMD EPYC).", "HSE06 single point, 4 runs: from 48 s (8 atoms, 75 k-points) to 22 min (32 atoms, 6 k-points, cell with vacuum) on 16 vCPUs (AMD EPYC), summing to 57 min.", "Together these used 38 vCPU-hours.", "These runs were for 6 cuts of its faces together."]}}